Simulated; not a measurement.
{"formula": "Sb2Te2Se", "space_group": "R-3m", "property": "the elastic constants, and the bulk, shear and Young's moduli, in a hybrid", "method": {"name": "small strains in a hybrid, starting from the crystal as relaxed in B3LYP", "program": "dft", "run_in": "B3LYP", "as_run": ["The DFT code strained the relaxed crystal in B3LYP. Its stresses are corrected for a coarse k-mesh by runs of r²SCAN."], "by_quantity": ["elastic constant C₁₁, elastic constant C₁₂, elastic constant C₁₃, elastic constant C₃₃, elastic constant C₄₄, elastic constant C₆₆: B3LYP; from a calculation that gave no moduli"], "in_general": "The crystal is strained slightly along each independent direction, in the hybrid that relaxed it and its own magnetic order. Each cell's atoms are relaxed on a coarse k-mesh, and r²SCAN's change of stress on a fine one corrects for that, except in a magnetic or correlated insulator, or where a strain nearly closes r²SCAN's gap. The moduli are Hill's means at 0 K. The DFT code relaxes the crystal and each strained cell's atoms, and gives the stresses. Our own scripts combine them and fit the constants."}, "notes": ["The DFT code strained the relaxed crystal in B3LYP. Its stresses are corrected for a coarse k-mesh by runs of r²SCAN."], "caution": "Some of these results are doubtful; see the notes after them.", "values": {"bulk_modulus_in_GPa": null, "shear_modulus_in_GPa": null, "Young's_modulus_in_GPa": null}, "structure": {"cell": {"a": 4.295, "c": 47.546}, "sites": [["Sb", "6c", 0, 0, 0.3722], ["Te", "6c", 0, 0, 0.2585], ["Se", "3a", 0, 0, 0]], "relaxed_in": "B3LYP", "starting_structure": "a measured one from the Crystallography Open Database"}, "notes_on_the_results": {"notes": ["Elastic constants in GPa (atoms relaxed under strains of about 1%, x along a and y in the plane of a and b): C₁₁ = 43.9, C₁₂ = 9.0, C₁₃ = 0.1, C₃₃ = 0.1, C₄₄ = 0.0, C₁₄ = 0.0.", "Hill's mean would give a bulk modulus of 6.0 GPa and a shear modulus of 4.4 GPa. Those may be far off, and don't count as results, since the strain ε₃ costs too little to tell whether the crystal is mechanically stable."], "on_the_method": {"caveats": ["Its layers, chains or molecules are all but unbound in this functional, so its volume probably depends on where the relaxation stopped."]}}, "run_times": {"this_calculation": ["r²SCAN relaxation in a fixed cell for the elastic constants (5 atoms, 200 k-points, cell with vacuum, 4 steps): 15 s on 4 vCPUs (AMD EPYC).", "r²SCAN relaxation in a fixed cell for the elastic constants, 4 runs (5 atoms, 200 k-points, cell with vacuum): from 14 s (6 steps) to 25 s (7 steps) on 16 vCPUs, summing to 83 s.", "B3LYP relaxation in a fixed cell for the elastic constants, 4 runs (5 atoms, 49 k-points, cell with vacuum, 3 steps): 20 to 24 s each on 16 vCPUs (AMD EPYC), summing to 89 s.", "r²SCAN single point for the elastic constants, 8 runs (5 atoms, cell with vacuum): from 8 s (49 k-points) to 15 s (200 k-points) on 4 vCPUs (AMD EPYC), summing to 87 s.", "Together these used 53 vCPU-minutes."]}}